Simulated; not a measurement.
{"formula": "In2MoO4(TeO3)2", "space_group": "P2_1/c", "property": "point defect", "of": {"defect": "Mo vacancy"}, "method": {"name": "DD-RSH-CAM supercell at one k-point, with the atoms held where r²SCAN+rVV10 left them after a search in PBEsol, and corrected for its size", "program": "VASP 6.6.1, with our DFT code for the band gap and the permittivities, and pydefect 0.10.1 for the correction", "known_error": "This sort of defect wasn't checked systematically, but donors' levels deeper than 0.1 eV were 0.4 eV from measured ones on average, and anion vacancies' 0.2 eV."}, "notes": ["Charges from +2 to −6 were calculated, in a supercell of 120 atoms whose images lie 10.7 Å apart. There, at one mean-value k-point, away from Γ, VASP relaxed 76 defect structures with PBEsol, and then, with r²SCAN+rVV10, the best at each charge that the defect held. A relaxation stops, often at its first step in the second functional, once it is predicted to gain under 4 meV more in the first or 8 meV in the second, and that gain is counted. One that runs out of steps may have up to 50 meV left. The size correction (after Kumagai and Oba) uses a static permittivity of 11.9 to 19.5 by axis.", "Each charge's spin was chosen at a k-point that splits degenerate levels, and in PBEsol unless another came close there, so a higher one may be the true one. Only the nearest neighbours are listed, so longer bonds may be left out.", "The remaining notes are on the crystal's structure and ground state.", "In a wide-gap oxide of Ti, V, Nb, Ta, Mo or W, the gap in r²SCAN+rVV10 is typically 0 to 15% below the measured edge of absorption, by our tests."], "caution": "Some of these results are doubtful; see the notes after them.", "structure": {"cell": {"a": 11.97, "b": 5.341, "c": 16.88, "beta": 131.83}, "sites": [["In", "4e", 0.0312, 0.2079, 0.1863], ["In", "4e", 0.1811, 0.7408, 0.1252], ["Mo", "4e", 0.3305, 0.7302, 0.3924], ["Te", "4e", 0.1879, 0.1945, 0.4657], ["Te", "4e", 0.3923, 0.2346, 0.7649], ["O", "4e", 0.0163, 0.1044, 0.9153], ["O", "4e", 0.0824, 0.0486, 0.3256], ["O", "4e", 0.1023, 0.5926, 0.9791], ["O", "4e", 0.189, 0.5306, 0.3732], ["O", "4e", 0.2067, 0.0759, 0.7186], ["O", "4e", 0.2549, 0.5687, 0.779], ["O", "4e", 0.2757, 0.0847, 0.134], ["O", "4e", 0.393, 0.5825, 0.9989], ["O", "4e", 0.3973, 0.5571, 0.2021], ["O", "4e", 0.48, 0.5783, 0.418]], "relaxed_in": "r²SCAN+rVV10", "starting_structure": "a measured one from the Crystallography Open Database"}, "values": {"stable_charges": null, "transition_levels": null}, "ground_state": {"method": "r²SCAN+rVV10", "program": "our DFT code", "energy_above_hull_meV_per_atom": 0, "magnetic_order": "none"}, "notes_on_the_results": {"notes": ["The defect's levels aren't settled, since at a charge of −2 a run didn't finish or didn't settle. The study goes on without counting those runs of the defect, so none of the numbers below is settled.", "VASP then ran DD-RSH-CAM on ten of the defect's structures and on the perfect cell, with the atoms held. Those are the states that were stable in r²SCAN or might become so, and the hybrid hasn't tested any other charge. The valence-band top is the perfect cell's highest level, moved by r²SCAN's step from its k-point to the true top, and the gap of 4.8 eV is DD-RSH-CAM's by our DFT code. These values leave out spin–orbit coupling, which hardly changes the ground state's gap. DD-RSH-CAM's share of exact exchange falls from 100% at short range to 22% at long range, which is the inverse of the crystal's electronic permittivity, and is half way between at 0.4 Å. Where a band edge is made of d levels whose shell isn't full, DD-RSH-CAM's gap can be far too wide: by 1 to 3 eV in the monoxides from MnO to NiO (Liu et al., 2020, J. Phys.: Condens. Matter 32, 015502). In our tests it is 0.7 eV too wide in TiO₂, whose shell is empty, and in LiCoO₂, whose cobalt has no moment, it is 6.5 eV where HSE06 gives 4.2.", "As the Fermi level rises through the gap, the defect's charge goes from +2 to −2, then −6. (+2/−2) lies 2.12 eV above the valence-band top and 2.67 eV below the conduction-band bottom. It takes more than one electron at once (negative U), and there the charge +1 lies 0.42 eV higher, 0 lies 0.27 eV higher and −1 lies 0.46 eV higher. (−2/−6) lies 3.61 eV above the valence-band top and 1.18 eV below the conduction-band bottom. It takes more than one electron at once (negative U), and there the charge −3 lies 0.64 eV higher, −4 lies 0.63 eV higher and −5 lies 0.26 eV higher.", "Counting from the valence-band top, the study from r²SCAN+rVV10's energies, in HSE06's gap of 3.9 eV, has (+2/+1) at 1.66 eV; (+1/−2) at 1.71 eV; (−2/−6) at 2.70 eV. That puts (+2/+1) 2.26 eV, (+1/−2) 2.21 eV and (−2/−6) 1.22 eV below HSE06's conduction-band bottom.", "At a charge of −6, its 4 nearest O (at first 1.73 to 1.84 Å away) move by 0.4 to 0.6 Å outwards. At a charge of −2, with two unpaired electrons and 98% of the atoms' spin on two O, its 4 nearest O (at first 1.73 to 1.84 Å away) move by up to 0.5 Å outwards and 0.9 Å inwards, and two O have formed a bond of 1.22 Å. At a charge of +2, with two unpaired electrons and 98% of the atoms' spin on two O, one O atom nearby moves 1.5 Å away from the site, and then has 1 Te at 1.84 Å and 1 Mo at 2.25 Å, while 4 other O atoms move 0.8 to 1.3 Å, and two O have formed a bond of 1.22 Å.", "At a charge of −6, DD-RSH-CAM leaves a force of 2.6 eV/Å, net of any in the perfect cell, on an atom, so that state might gain up to some tenths of an eV by relaxing.", "At a charge of −2 at least one starting structure didn't settle, or rearranged the whole cell, and is left out. At a charge of −4 or above, the vacancy's holes can bond the anions around it in many ways. So further starting structures brought those anions together, or moved one towards the empty site. The most promising new structures, if any, were also relaxed in r²SCAN+rVV10, and count where it finds them clearly lower. A still lower one isn't ruled out. At a charge of −6 the correction for the cell's size is 3.6 eV. It takes the charge as a point, and hasn't been tested here at so high a charge, so what rests on that state is less sure than usual."]}, "run_times": {"this_property": ["Our DFT code, r²SCAN DFPT permittivity and Born charges with their ground state (60 atoms, 12 k-points, further k-points of its own for the field's response): 2.1 min on 16 vCPUs (AMD EPYC).", "Our DFT code, RPA@r²SCAN dielectric matrix at one q-point with its ground state (60 atoms, 2 k-points, 3,355 empty bands, 100 eV screening cutoff): 8.0 min on 16 vCPUs (AMD EPYC).", "Our DFT code, DD-RSH-CAM single point (60 atoms, 8 k-points): 5.1 min on 32 vCPUs (AMD EPYC).", "Our DFT code, DD-RSH-CAM's screened stand-in single point with band energies (60 atoms, 8 k-points, bands at 2 k-points): 7.8 min on 32 vCPUs (AMD EPYC).", "Our DFT code, r²SCAN single point, 2 runs (60 atoms): 13 s (12 k-points) and 39 s (60 k-points) on 16 vCPUs (AMD EPYC).", "Our DFT code, r²SCAN single point with band energies, 4 runs (60 atoms): from 28 s (30 k-points, bands at 4 k-points) to 42 s (12 k-points, bands at 46 k-points) on 16 vCPUs (AMD EPYC), summing to 2.3 min.", "Our DFT code, HSE06 single point with band energies (60 atoms, 8 k-points, bands at 1 k-point): 6.3 min on 32 vCPUs (AMD EPYC).", "Our DFT code, r²SCAN DFPT Γ-point phonons, permittivity and Born charges with their ground state (60 atoms, 12 k-points, further k-points of its own for the field's response): 9.2 min on 16 vCPUs (AMD EPYC).", "pydefect, finite-size charge corrections, 98 runs: 2 to 7 s each on 4 vCPUs, summing to 4.9 min.", "Its runs, timed or not, include those on the perfect crystal, and the semilocal search for the defect's structures."]}}